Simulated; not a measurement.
{"formula": "ZnIn2SnF6", "space_group": "R-3", "property": "orbital make-up of the electronic states", "method": {"name": "r²SCAN, with Löwdin's projections of the states", "program": "our DFT code", "known_error": "In our tests on 61 crystals, our DFT code and VASP agreed within 0.05 eV on a centre and 1 point on a share nine times in ten, but another choice of orbitals often changes a share by 10 to 60% of itself, and typically moves a centre by 0.1 eV, or by 0.3 for an early metal's d and 0.7 for a metal's p."}, "notes": ["Our DFT code projects the states on free atoms' orbitals, made orthogonal by Löwdin's method, and our own script averages over energy, so counts and shares are approximate.", "A shell's centre is the mean energy of the middle 80% of its filled states, over all its element's atoms, and its marks are the means around their 10% and 90% points. Its count includes its share of the bonds, so a formally empty shell has one too.", "What a shell has below the lowest energy that is counted, as in the 2s bands of N, O and F, is left out, so its count can be short.", "In our tests against measurement (in arXiv:1505.05245 and arXiv:2007.11150), r²SCAN put the d states of Zn and Cd 1.6 to 3.2 eV too high.", "Energies are from the valence-band top, and states are counted down to −12 eV, or −17 for Zn 3d, In 5s and Sn 5s. A shell may have gaps between its marks, so its centre is a mean and needn't be a level. Weight in a distant band can pull a mark far out, and the centre too.", "The shares of the highest filled and the lowest empty state are means over any states that are degenerate with them. Those within 0.3 eV can differ, since a flatter band nearby can outweigh that state.", "The rest of the states lies in shells that aren't named, such as most elements' outer s, or in no orbital, as between the atoms. Most metals' empty p shells aren't projected on, so their neighbours' counts and shares take in part of that weight.", "These states are calculated without spin–orbit coupling, which would split In 5p and Sn 5p.", "The remaining notes are on the crystal's structure and ground state.", "The gap of a halide in r²SCAN is typically 25 to 35% too narrow, by our tests."], "structure": {"cell": {"a": 6.589, "c": 12.777}, "sites": [["Zn", "3a", 0, 0, 0], ["In", "6c", 0, 0, 0.2426], ["Sn", "3b", 0, 0, 0.5], ["F", "18f", 0.0506, 0.2561, 0.1046]], "relaxed_in": "r²SCAN", "starting_structure": "a calculated one from the Alexandria database"}, "values": {"filled_shells": {"Zn 3d": {"electrons_per_atom": 10.0, "centre_eV": -5.56, "lower_mark_eV": -6.9, "upper_mark_eV": -3.5}, "In 5s": {"electrons_per_atom": 1.5, "centre_eV": -2.27, "lower_mark_eV": -6.8, "upper_mark_eV": -0.1}, "In 5p": {"electrons_per_atom": 0.7, "centre_eV": -4.19, "lower_mark_eV": -6.9, "upper_mark_eV": -0.9}, "Sn 5s": {"electrons_per_atom": 1.8, "centre_eV": -4.81, "lower_mark_eV": -7.9, "upper_mark_eV": -0.4}, "Sn 5p": {"electrons_per_atom": 1.0, "centre_eV": -3.74, "lower_mark_eV": -6.8, "upper_mark_eV": -1.2}, "F 2p": {"electrons_per_atom": 5.6, "centre_eV": -4.99, "lower_mark_eV": -6.9, "upper_mark_eV": -3.3}}, "shares_within_0.3_eV_of_the_valence_band_top_percent": {"In 5s": 58, "F 2p": 19, "Sn 5s": 13, "In 5p": 6, "Sn 5p": 1, "the rest": 2}, "shares_within_0.3_eV_of_the_conduction_band_bottom_percent": {"Sn 5p": 39, "In 5p": 32, "F 2p": 9, "In 5s": 6, "the rest": 14}, "shares_of_the_highest_filled_state_percent": {"In 5s": 62, "F 2p": 18, "Sn 5s": 10, "In 5p": 9, "the rest": 2}, "shares_of_the_lowest_empty_state_percent": {"Sn 5p": 37, "In 5p": 36, "F 2p": 9, "In 5s": 3, "the rest": 15}}, "ground_state": {"method": "r²SCAN", "program": "our DFT code", "energy_above_hull_meV_per_atom": 113, "magnetic_order": "none"}, "run_times": {"this_property": ["Our DFT code, r²SCAN single point with density of states (10 atoms, 5×5×5 k-mesh, 11×11×11 k-mesh for the density of states): 14 s on 16 vCPUs (AMD EPYC)."]}}